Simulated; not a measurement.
{"formula": "Zr4C3", "space_group": "C2/m", "property": "relaxed structure and formation energy", "method": {"name": "r²SCAN", "program": "dft", "known_error": "On alloys and other crystals with few anions or none in our tests, it missed measured formation enthalpies by 0.05 eV per atom and volumes by 1.5% on average. Its competing phases and elements may have used any of our builds. Put on one zero, their energies agreed within 0.13 meV per atom in nine of ten, but about one magnetic run in fifty ended in another state."}, "notes": ["A learned potential took the relaxation's first steps, and DFT finished it. No distortion of lower symmetry was looked for, except any that an order of spins or orbitals brings, so the crystal may be unstable against one.", "The hull is built from a list of measured and predicted phases of these elements, in the same method. Most of those were relaxed by a learned potential and then loosely by DFT, which in a few left the potential's cell as it was.", "In our tests the cohesive energies of 22 transition metals missed by 0.4 eV per atom on average, and a compound carries its elements' errors in proportion.", "The states at the Fermi level are averaged over about 0.1 eV.", "A label such as Zr1 counts that element's sites, in the structure's order.", "The formation energy is relative to ω-Zr (lower in r²SCAN than its usual form) and graphite.", "Our list of phases has no other structure of this formula, so none was compared."], "values": {"formation_energy_eV_per_atom": -0.934, "energy_above_hull_meV_per_atom": 0, "cohesive_energy_eV_per_atom": 7.45, "band_gap_eV": 0.0, "states_at_fermi_level_per_eV_per_atom": 0.26, "unenhanced_sommerfeld_coefficient_mJ_per_K2_per_mol_of_atoms": 0.6, "density_g_per_cm3": 6.33, "volume_Å3_per_atom": 15.03, "magnetic_order": "none", "dimensions_of_bonding": 3, "is_polar": false, "nearest_neighbours_Å": {"Zr–C": 2.26}, "neighbours": {"Zr1": "6 C (4 at 2.38 and 2 at 2.39 Å) and 12 Zr at 3.21 to 3.34 Å [ZrC₆ octahedron]", "Zr2 and Zr6": "4 C at 2.27 to 2.34 Å and 12 Zr at 3.21 to 3.60 Å", "Zr3 and Zr5": "5 C at 2.29 to 2.38 Å and 12 Zr at 3.20 to 3.48 Å", "Zr4": "3 C at 2.26 Å and 12 Zr at 3.22 to 3.60 Å", "C1, C2, C3 and C4": "6 Zr at 2.26 to 2.39 Å"}, "lowest_mixture_of_other_formulas": [{"formula": "Zr6C5", "space_group": "C2/m", "share_of_atoms": 0.524, "formation_energy_eV_per_atom": -0.975, "structure_is_from": "Alexandria"}, {"formula": "Zr3C2", "space_group": "Fddd", "share_of_atoms": 0.476, "formation_energy_eV_per_atom": -0.885, "structure_is_from": "OQMD"}], "energy_above_that_mixture_meV_per_atom": -2}, "structure": {"cell": {"a": 9.453, "b": 13.346, "c": 8.155, "beta": 125.13}, "sites": [["Zr", "4g", 0, 0.1249, 0], ["Zr", "4g", 0, 0.3656, 0], ["Zr", "4i", 0.1154, 0, 0.7497], ["Zr", "4i", 0.3562, 0, 0.232], ["Zr", "8j", 0.1306, 0.2455, 0.76], ["Zr", "8j", 0.2356, 0.1297, 0.491], ["C", "4h", 0, 0.127, 0.5], ["C", "4i", 0.1299, 0, 0.2557], ["C", "8j", 0.1236, 0.2514, 0.2517], ["C", "8j", 0.2469, 0.3766, 0.9991]], "relaxed_in": "r²SCAN", "before_relaxation": {"source": "a calculated one from the Open Quantum Materials Database", "space_group": "C2/m", "cell": {"a": 9.449, "b": 13.365, "c": 8.162, "beta": 125.07}, "sites": [["Zr", "4g", 0, 0.1249, 0], ["Zr", "4g", 0, 0.366, 0], ["Zr", "4i", 0.1157, 0, 0.7489], ["Zr", "4i", 0.3573, 0, 0.2318], ["Zr", "8j", 0.1306, 0.2457, 0.7593], ["Zr", "8j", 0.2367, 0.1295, 0.491], ["C", "4h", 0, 0.1269, 0.5], ["C", "4i", 0.1302, 0, 0.2555], ["C", "8j", 0.1233, 0.2515, 0.2517], ["C", "8j", 0.2472, 0.3766, 0.9996]]}}, "notes_on_the_results": {"notes": ["Through its 3 to 6 C, each Zr shares edges with 3 to 12 Zr, and corners with 6 to 10 Zr (Zr–C–Zr 94 to 178°).", "No lower state came from starting with parallel spins."]}, "run_times": {"relaxation_and_ground_state": ["The learned potential PET-MAD, first guess at the structure, which DFT may not use (28 atoms): 15 s on 4 vCPUs (AMD EPYC).", "r²SCAN single point, 5 runs (28 atoms): from 7 s (90 k-points, light settings) to 26 s (6×6×6 k-mesh) on 16 vCPUs (AMD EPYC), summing to 91 s.", "r²SCAN relaxation (28 atoms, 96 k-points, 5 steps): 22 s on 16 vCPUs (AMD EPYC).", "r²SCAN single point with band energies (28 atoms, 105 k-points, bands at 150 k-points): 52 s on 16 vCPUs (AMD EPYC).", "Together these used 45 vCPU-minutes."]}}